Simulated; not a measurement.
{"step": "SiH4* → SiH3* + H*", "covered_by": "PF3*, 3 in the cell, or 2.6 a nm²", "face": "NiSi(111)", "about": "Part of a network of reactions for the thermal atomic layer deposition of NiSi on itself. The slab was cut from the crystal at rev-vdW-DF2's lattice (a = 5.156, b = 3.364, c = 5.600 Å), and is 8.2 Å thick, with its lowest 57% of atoms held and Ni and Si outermost. In rev-vdW-DF2 it had the lowest surface energy, by only 1 to 3%, of 39 endings of 9 low-index faces that aren't polar, each in its smallest cell, at chemical potentials midway between those of the film's equilibria with its two neighbouring solids. In rev-vdW-DF2's tests of this slab with Cl, CO and an adatom, a finer k-mesh than the energies' moved an energy of adsorption by up to 0.01 eV (0.8%), a wider cell (where the site was the same) by 0.009 eV (0.7%), and more held layers by 0.03 eV (2.3%), where the percentages are of those energies' mean size.", "method": "Plane-wave PAW DFT in our DFT code. rev-vdW-DF2 made the structures and vibrations, from starts that learned potentials proposed, and r²SCAN+rVV10, optB88-vdW and RPBE are single points on those structures. optB88-vdW is close kin to rev-vdW-DF2, so their agreement shows little. RPBE has no dispersion, so it binds large fragments too weakly, to the slab and to each other. A star marks what is adsorbed. Energies are electronic, with no zero-point energy unless they say so. PET-MAD ran with D3 dispersion. The slab is Ni42Si48, with its lowest 51 atoms held, in a cell of 1.16 nm² by 25 Å, with a dipole correction. Its k-mesh is 2×2 shifted for structures and 3×3 shifted for energies, which are extrapolated from a Gaussian smearing of 0.2 eV. Each energy had a search for lower electronic states. rev-vdW-DF2's also tested for a magnet, and the other methods have spin only where it found one. In a bond or a structure the slab's atoms are marked (s) and the layer's (l), and z is from the slab's highest atom under the layer alone. Atoms count as bonded within 1.22 times the sum of their covalent radii plus 0.1 Å, and hollows of different stacking aren't told apart. Wavenumbers are with the slab held still, so by the reduced mass the stretch of a bond to one of its atoms is too low, by up to about half where that atom is much the lighter. The layer is held still too, so the stretch of a heavy atom's bond to one of its light atoms can be several times too low. The layer's copies are spectators, and whatever the equation names is added to them. Every structure has that same count, which stay whole on the slab but are arranged anew, and its energy is taken against the layer alone, as its own search arranged it, which needn't be the lowest way. What is added can squeeze the spectators into the rest of a small cell, which can cost more than on a wide face at this coverage. Only a metal atom that is added, bare or in a complex, may bond to spectators, and not if one of its ligands is their like. Any other bond to one counts as another species, and so as another step. Whether such a layer would form, or last at a process's temperature, isn't tested here. Each reactant and product is at its lowest found, in a cell of its own with the whole layer. But SiH4* was sought by landing the free molecule, so a lower form may lie behind a barrier. A path may pass through such a form, and the values still count from the given one.", "the_layer_alone_in_rev-vdW-DF2": {"copies_by_their_bonds": {"P to 1 Ni": 3}}, "search": "The learned potential PET-MAD began 18 scans and 40 guesses with the bonds half made, tried tops in 208 further arrangements of the spectators, and refined the lowest. DFT tried 4 of its lowest paths, and a lower one may exist. Moves between sites, of the spectators too, are taken to be faster than the step.", "known_errors": ["Against 15 barriers of small molecules on Ru, Rh, Ir and NiAl, derived from measurements (three are those of functionals that match molecular beams, one of them RPBE), the mean absolute error was 0.41 eV (46% of the mean size) in rev-vdW-DF2, 0.50 (55%) in r²SCAN+rVV10, 0.35 (39%) in optB88-vdW and 0.16 (18%) in RPBE. On average rev-vdW-DF2 put the 7 from the gas 0.56 eV (77%) too low, the 5 splittings on the surface 0.29 eV (31%) too low and the 3 recombinations 0.28 eV (22%) too high. In rev-vdW-DF2, 29 differences between them of over 0.2 eV (0.87 on average) were 58% off, and 86% had the right sign. So rev-vdW-DF2 missed our pass mark (0.2 eV and 25%, with differences under 50% off and 85% right in sign). RPBE met it. Trends between faces are barely tested. No measured case had a halogen, a precursor or a large ligand, or was on Mo or a silicide.", "That check is of clean faces. Among spectators only two values were checked, water's binding among O on Ru and CO's barrier to burning among O on Rh (with 0.44 of a layer, against the measured 0.5), and the mean absolute error was 0.18 eV (20% of the mean size) in rev-vdW-DF2, 0.33 (37%) in r²SCAN+rVV10, 0.18 (21%) in optB88-vdW and 0.27 (30%) in RPBE. These are too few for a pass.", "A lower arrangement may exist. A fragment that is no step's reactant has seldom had such a start.", "Of 161 random states and tops on covered faces, a search twice as long from another seed found one lower by over 0.1 eV for 29 (18%), by 1.12 eV at most, and only a higher one for 25. It found one for 1 of the 2 that had none.", "In 14 random cases with no spin in the narrower cells, VASP's r²SCAN+rVV10 gave the saddles' heights over their two ends within 0.008 eV of this program's on average (1.0% of their mean size), and 0.04 eV at worst."], "outcome": "The top is a saddle that was converged on DFT's forces, with a negative curvature along its mode. DFT relaxations from its two sides gave the structures before and after it. Those could stop at 0.05 eV/Å, so either may be a shelf and no true minimum.", "top_above_the_reactants_eV": {"covered": {"rev-vdW-DF2": 0.27, "r²SCAN+rVV10": 0.26, "optB88-vdW": 0.32, "RPBE": 0.31, "range": "0.06 eV, 21% of their mean size (0.06 eV without RPBE)"}, "clean": {"rev-vdW-DF2": 0.2, "r²SCAN+rVV10": 0.15, "optB88-vdW": 0.25, "RPBE": 0.25}}, "top_above_the_free_molecule_eV": {"covered": {"rev-vdW-DF2": -0.03, "r²SCAN+rVV10": -0.07, "optB88-vdW": -0.06, "RPBE": 0.62, "range": "0.69 eV, 354% of their mean size (0.04 eV without RPBE)", "signs": "differ, but only by RPBE's"}, "clean": {"rev-vdW-DF2": -0.07, "r²SCAN+rVV10": -0.13, "optB88-vdW": -0.06, "RPBE": 0.38}}, "top_above_the_products_eV": {"covered": {"rev-vdW-DF2": 1.62, "r²SCAN+rVV10": 1.87, "optB88-vdW": 1.63, "RPBE": 1.59, "range": "0.28 eV, 17% of their mean size (0.25 eV without RPBE)"}, "clean": {"rev-vdW-DF2": 1.41, "r²SCAN+rVV10": 1.59, "optB88-vdW": 1.44, "RPBE": 1.44}}, "reaction_energy_eV": {"covered": {"rev-vdW-DF2": -1.35, "r²SCAN+rVV10": -1.61, "optB88-vdW": -1.31, "RPBE": -1.28, "range": "0.33 eV, 24% of their mean size (0.30 eV without RPBE)", "signs": "agree"}, "clean": {"rev-vdW-DF2": -1.21, "r²SCAN+rVV10": -1.43, "optB88-vdW": -1.19, "RPBE": -1.19}}, "rise_of_the_top_from_the_clean_face_eV": {"rev-vdW-DF2": 0.04, "r²SCAN+rVV10": 0.06, "optB88-vdW": 0.0, "RPBE": 0.24, "range": "0.24 eV, of values near zero (0.06 eV without RPBE)", "signs": "too near zero to tell"}, "rates": {"about": "By transition-state theory, at kT/h over the highest in free energy of the top and the two sides, with no tunnelling, diffusion or count of equivalent paths. Where two fragments meet, a constant is per site, and is to be multiplied by both coverages. The adsorbate's atoms vibrate harmonically on a rigid slab, with imaginary modes and those under 50 cm⁻¹ raised to that, which understates the entropy of what is loosely bound. They leave out the layer's own vibrations and the entropy of its arrangements.", "°C": [200, 300, 400], "forward": {"rev-vdW-DF2_zero_point_change_to_the_top_eV": -0.06, "rev-vdW-DF2_prefactor_over_the_top_at_300_°C_per_s": "3.7e+11", "log10_rate_constant_per_s": {"rev-vdW-DF2": [9.3, 9.7, 10.0], "r²SCAN+rVV10": [9.4, 9.8, 10.0], "optB88-vdW": [8.8, 9.3, 9.6], "RPBE": [8.9, 9.3, 9.7], "range": [0.6, 0.5, 0.4], "range_without_RPBE": [0.6, 0.5, 0.4]}}, "backward": {"rev-vdW-DF2_zero_point_change_to_the_top_eV": -0.07, "rev-vdW-DF2_prefactor_over_the_top_at_300_°C_per_s": "8.0e+12", "log10_rate_constant_per_s": {"rev-vdW-DF2": [-3.6, -0.7, 1.3], "r²SCAN+rVV10": [-6.3, -2.9, -0.5], "optB88-vdW": [-3.8, -0.8, 1.3], "RPBE": [-3.4, -0.5, 1.5], "range": [2.9, 2.4, 2.0], "range_without_RPBE": [2.7, 2.2, 1.8]}}, "from_the_gas": {"about": "Of an ideal gas that is trapped at every collision, and then either leaves or takes this step, on 15 sites a nm². It assumes a free way to where the path begins, which may be a ready hole in the layer, so the real chance may be orders of magnitude lower.", "collisions_per_site_and_s_at_10_Pa": [14000.0, 13000.0, 12000.0], "log10_chance_per_collision_if_the_way_in_is_free": {"rev-vdW-DF2": [-2.4, -2.4, -2.3], "r²SCAN+rVV10": [-2.0, -2.1, -2.1], "optB88-vdW": [-2.1, -2.1, -2.1], "RPBE": [-9.3, -8.1, -7.2], "range": [7.3, 6.0, 5.1], "range_without_RPBE": [0.4, 0.3, 0.2]}}}, "in_rev-vdW-DF2": {"apart": {"SiH4*": "no bond to the slab", "H*": "H to 1 Si", "SiH3*": "Si to 1 Si"}, "along_the_path": {"before": {"eV_against_the_top_on_the_structures_mesh": -0.27, "parting_Si1–H5_Å": 1.5, "bonded": "it lies clear of the slab"}, "top": {"eV_against_the_top_on_the_structures_mesh": 0.0, "parting_Si1–H5_Å": 1.65, "bonded": "Si to 1 Si; H to 1 Si"}, "after": {"eV_against_the_top_on_the_structures_mesh": -1.16, "parting_Si1–H5_Å": 3.15, "bonded": "Si to 1 Si; H to 1 Si"}}, "at_the_top": {"bonds_to_the_slab_Å": {"Si1–Si(s)": [2.84], "H5–Si(s)": [1.81]}, "own_bonds_Å": {"Si1–H2": 1.5, "Si1–H3": 1.5, "Si1–H4": 1.49, "Si1–H5": 1.65}, "bader_charge_e": -0.12, "bader_charges_e": {"Si1": 2.34, "H2": -0.61, "H3": -0.64, "H4": -0.63, "H5": -0.57}, "work_function_eV": {"the_layer_alone": 5.04, "with_it": 5.03}, "wavenumbers_cm-1": "247i 94 131 258 324 366 665 726 834 887 955 1290 2085 2124 2179", "to_the_nearest_spectators_Å": ["Si1–F(l) 3.37", "Si1–F(l) 3.40", "Si1–P(l) 4.15"], "structure_Å": "Si1 0.00 0.00 2.59; H2 -0.48 1.10 3.50; H3 -1.12 -0.99 2.57; H4 1.24 -0.55 3.19; H5 0.26 1.13 1.41; Si(s) 0.64 -1.26 0.13; Si(s) 0.73 1.87 -0.17; F(l) 0.21 -3.34 3.02; F(l) -3.32 0.63 2.92; P(l) 3.10 2.70 2.05"}}, "notes": ["On the clean face, the saddle's mode hardly changes the reacting Si–H distance, so it's mainly another motion, such as a turn, a slide or an approach to the slab.", "In RPBE the reactant lies above the free molecule at this structure, so barriers and rates from that state mean little there."], "run_times": ["a search for a fragment's layers with the learned potential PET-MAD (126 atoms): 3,081 s on 16 vCPUs (AMD EPYC).", "anneals by molecular dynamics, and relaxations with a learned potential, and not DFT (102 atoms): 28 s on one shared H100.", "relaxations with a learned potential, and not DFT (102 atoms): 2 s on one shared H100.", "rev-vdW-DF2 relaxation of a slab in our DFT code, 4 runs (102 atoms): 90 to 108 s each on 16 vCPUs (AMD EPYC).", "rev-vdW-DF2 single point on a slab in our DFT code, with a search for lower electronic states, 3 runs (102 to 107 atoms): 101 to 621 s each on 16 vCPUs (AMD EPYC, Intel Xeon).", "a search for a fragment's poses with the learned potential PET-MAD (95 atoms): 354 s on 16 vCPUs (AMD EPYC).", "a search for a step's saddles with the learned potential PET-MAD, 2 runs (95 to 107 atoms): 1,756 to 3,650 s each on 16 vCPUs (AMD EPYC, Intel Xeon).", "a search for a fragment's poses among spectators with the learned potential PET-MAD (107 atoms): 520 s on 16 vCPUs (AMD EPYC).", "rev-vdW-DF2 search for a saddle and its ends in our DFT code, with the learned potential PET-MAD choosing the steps (107 atoms): 1,225 s on 16 vCPUs (AMD EPYC).", "r²SCAN+rVV10 single point on a slab in our DFT code, with a search for lower electronic states, 2 runs (102 to 107 atoms): 156 to 225 s each on 16 vCPUs (AMD EPYC).", "optB88-vdW single point on a slab in our DFT code, with a search for lower electronic states, 2 runs (102 to 107 atoms): 63 to 132 s each on 16 vCPUs (AMD EPYC, Intel Xeon).", "RPBE single point on a slab in our DFT code, with a search for lower electronic states, 2 runs (102 to 107 atoms): 51 to 75 s each on 16 vCPUs (AMD EPYC, Intel Xeon).", "rev-vdW-DF2 force constants of an adsorbate by finite differences in our DFT code (107 atoms): 787 s on 16 vCPUs (AMD EPYC)."]}